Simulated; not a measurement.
{"formula": "LaPdSn2", "space_group": "P2_1/m", "property": "plasma frequency and Fermi velocity", "method": {"name": "r²SCAN", "program": "The DFT code and BoltzTraP2 26.3.1", "known_error": "In our tests on 28 metals, its plasma frequencies missed the measured ones by 13% in the median and were mostly too high, most of all in the magnets Fe and FeSn, at 1.7 and 2.6 times the measured."}, "notes": ["BoltzTraP2 interpolated the bands from 754 irreducible k-points. The sums over the Fermi surface are at 300 K, without spin–orbit coupling. The plasma frequency is Drude's, unscreened. All electrons are taken to have one mean free path λ, which isn't calculated. Correlations that make electrons heavier are left out."], "values": {"plasma_frequency_eV": 3.95, "rms_fermi_velocity_1e5_m_per_s": 6.15, "resistivity_times_mean_free_path_1e-16_ohm_m2": 20.8, "lowest_plasma_frequency_eV": 2.9, "highest_plasma_frequency_eV": 4.43, "resistivity_times_mean_free_path_along_best_axis_1e-16_ohm_m2": 17.2, "resistivity_times_mean_free_path_along_worst_axis_1e-16_ohm_m2": 33.7}, "structure": {"cell": {"a": 4.605, "b": 4.603, "c": 9.803, "beta": 102.52}, "sites": [["La", "2e", 0.1327, 0.25, 0.2201], ["Pd", "2e", 0.3311, 0.25, 0.6478], ["Sn", "2e", 0.3866, 0.25, 0.9186], ["Sn", "2e", 0.7587, 0.25, 0.4992]], "relaxed_in": "r²SCAN", "starting_structure": "a calculated one from the Alexandria database"}, "ground_state": {"method": "r²SCAN", "program": "dft", "energy_above_hull_meV_per_atom": 0, "magnetic_order": "none"}, "notes_on_the_results": {"notes": ["The plasma frequency is 4.43 eV along b, 4.34 along a and 2.90 normal to the ab plane, with a root mean square of 3.95. On their own k-mesh, these sums have 0.40 states per eV and atom at the Fermi level.", "The resistivity times λ is 17.2 × 10⁻¹⁶ Ω m² along b, 17.7 at 2° from a and 33.7 at 2° from the normal to the ab plane, with a harmonic mean of 20.8."]}, "run_times": {"this_property": ["r²SCAN single point with band energies, 5 runs (8 atoms, 252 k-points): from 8 s (bands at 111 k-points) to 27 s (bands at 320 k-points) on 16 vCPUs, summing to 73 s.", "BoltzTraP2, band interpolation and Boltzmann transport, 3 runs (8 atoms, 4 bands): from 3 s (111 irreducible k-points) to 5 s (754 irreducible k-points) on 4 vCPUs (AMD EPYC), summing to 12 s.", "Together these used 20 vCPU-minutes."]}}